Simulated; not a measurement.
{"formula": "As2S5", "space_group": "Fdd2", "property": "refractive index and optical absorption", "method": {"name": "r²SCAN+rVV10 by independent particles, moved to HSE06's gap, without excitons, local fields, phonons or spin–orbit coupling", "program": "dft", "known_error": "In our tests on 54 crystals with direct gaps over 1.2 eV, it missed the refractive index measured below the gap by 3% on average, while Abbe numbers were about a quarter too high, and absorption near the edge was often only half the measured."}, "notes": ["The onsets share the error of HSE06's gap. In our tests on 150 semiconductors to which it gave 1 to 4 eV, HSE06 missed the measured gap by 0.3 eV on average, and was up to about 1 eV too narrow in ionic ones.", "Coordinates of k are in the reciprocal axes of the conventional cell.", "The remaining notes are on the crystal's structure and ground state.", "The gap in r²SCAN+rVV10 is typically 20 to 30% too narrow, by our tests."], "values": {"refractive_index_at_long_wavelengths": 2.4, "electronic_permittivity": 5.77, "refractive_index_at_589_nm": 2.57, "refractive_index_at_589_nm_by_polarisation": {"along a": 2.5, "along b": 2.81, "along c": 2.36}, "birefringence_at_long_wavelengths": 0.36, "birefringence_at_589_nm": 0.456, "abbe_number": 11, "onset_of_direct_absorption_at_1_per_μm_eV": 3.11, "onset_above_band_gap_eV": 0.12, "onset_of_direct_absorption_at_10_per_μm_eV": 3.58, "direct_absorption_at_589_nm_per_μm": 0, "efficiency_of_an_ideal_solar_cell_0.5_μm_thick_by_direct_absorption_percent": 3.2}, "measured": ["Measured on As2S5 (amorphous): refractive index 2.2 (at 633 nm)."], "structure": {"cell": {"a": 10.821, "b": 22.809, "c": 6.246}, "sites": [["As", "16b", 0.0808, 0.0623, 0], ["S", "8a", 0, 0, 0.2463], ["S", "16b", 0.0248, 0.1499, 0.1474], ["S", "16b", 0.0818, 0.4423, 0.2498]], "relaxed_in": "r²SCAN+rVV10", "starting_structure": "a calculated one from the Open Quantum Materials Database"}, "ground_state": {"method": "r²SCAN+rVV10", "program": "dft", "energy_above_hull_meV_per_atom": 65, "magnetic_order": "none"}, "notes_on_the_results": {"notes": ["Every transition is moved up by 0.69 eV, which makes the least direct gap 3.10 eV, as in HSE06. The band gap in HSE06 is 2.98 eV, and without phonons nothing is absorbed between the two.", "The transition across r²SCAN+rVV10's least direct gap, at a point near k = (0, 0, 0.67), is weak: its Kane energy 2|p|²/m is 0.87 eV, as a mean over polarisations (0.00 along a, 2.6 along b and 0.00 along c). The first transition at that point whose mean Kane energy is 1 eV or more lies 0.68 eV higher.", "Some polarisation reaches 1 per μm at 3.10 eV, and at 3.21 eV all of them do, a spread of 0.11 eV. By axis, it is first reached at 3.20 eV along a, 3.10 eV along b and 3.21 eV along c.", "Up to 10 eV, the mean ε₂, smoothed, has peaks of 8.7 at 5.5 eV and 6.4 at 8.1 eV.", "Sunlight (AM1.5G) offers 2.0 mA/cm² above the band gap of 2.98 eV, of which a film 500 nm thick on a mirror, with no reflection at its front, absorbs 1.3. With only the radiative loss of a perfect absorber with that gap, a film's efficiency would be 3.2%."]}, "run_times": {"this_property": ["HSE06 single point with band energies (14 atoms, 30 k-points, bands at 4 k-points): 98 s on 16 vCPUs (AMD EPYC).", "r²SCAN+rVV10 single point with independent-particle optics, 2 runs (14 atoms, 48 k-points): 70 s (1 k-point for the optics, 26 empty bands) and 11 min (69 empty bands) on 4 vCPUs (AMD EPYC).", "Together these used 75 vCPU-minutes."]}}